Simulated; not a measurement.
{"formula": "NaZn4As3", "space_group": "R-3m", "property": "band gap under pressure", "method": {"name": "r²SCAN, from cells of slightly less and more volume with the shape and atoms relaxed, at 0 K", "program": "dft", "known_error": "In our tests of r²SCAN on nine mostly stiff crystals without moments, the gap's dE/d ln V was on average 1.0 eV from the measured one and its dE/dP 7 meV per GPa, though a soft crystal's error per GPa can be many times that."}, "caution": "Some of these results are doubtful; see the notes after them.", "structure": {"cell": {"a": 4.134, "c": 32.785}, "sites": [["Na", "3a", 0, 0, 0], ["Zn", "6c", 0, 0, 0.1992], ["Zn", "6c", 0, 0, 0.4084], ["As", "3b", 0, 0, 0.5], ["As", "6c", 0, 0, 0.2737]], "relaxed_in": "r²SCAN", "starting_structure": "a measured one from the Crystallography Open Database"}, "values": {"gap_slope_with_pressure_meV_per_GPa": -20.2, "gap_slope_with_log_volume_eV": 0.94, "least_direct_gap_slope_with_log_volume_eV": -0.21, "hydrostatic_bulk_modulus_GPa": 46.3}, "ground_state": {"method": "r²SCAN", "program": "dft", "energy_above_hull_meV_per_atom": 0, "band_gap_eV": 0.4, "magnetic_order": "none"}, "notes_on_the_results": {"notes": ["With 2% less and more volume (steps of 0.02 in ln V), and the shape and atoms relaxed, the pressure changes by +0.97 and −0.88 GPa, which is a bulk modulus of 46.3 GPa. Each 1% of volume changes a by 0.21% and c by 0.57%.", "The r²SCAN gap changes by −20 meV when squeezed and by +18 meV when stretched, so dE/d ln V is 0.94 eV and dE/dP is −20.2 meV per GPa.", "The least direct gap changes by +3 meV when squeezed and by −6 meV when stretched, so its dE/d ln V is −0.21 eV and its dE/dP is 4.5 meV per GPa. The two sides differ, so that slope is rough.", "A slope of under 1 eV in the volume is within the method's error, so even its sign is unsure.", "The remaining notes are on the crystal's structure and ground state.", "In r²SCAN, a gap as narrow as this crystal's is often half the real one, or less."]}, "run_times": {"this_property": ["r²SCAN relaxation in a fixed cell, 5 runs (8 atoms, 338 k-points): from 6 s (1 step) to 21 s (5 steps) on 16 vCPUs, summing to 58 s.", "r²SCAN single point with band energies, 3 runs (8 atoms, 169 k-points, bands at 35 k-points): 8 s each on 4 vCPUs (AMD EPYC), summing to 24 s.", "Together these used 17 vCPU-minutes."]}}